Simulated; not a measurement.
{"formula": "ScMgNiZn", "space_group": "F-43m", "property": "plasma frequency and Fermi velocity", "method": {"name": "r²SCAN", "program": "The DFT code and BoltzTraP2 26.3.1", "known_error": "In our tests on 28 metals, its plasma frequencies missed the measured ones by 13% in the median and were mostly too high, most of all in the magnets Fe and FeSn, at 1.7 and 2.6 times the measured."}, "notes": ["BoltzTraP2 interpolated the bands from 120 irreducible k-points. The sums over the Fermi surface are at 300 K, without spin–orbit coupling. The plasma frequency is Drude's, unscreened. All electrons are taken to have one mean free path λ, which isn't calculated. Correlations that make electrons heavier are left out."], "values": {"plasma_frequency_eV": 5.54, "rms_fermi_velocity_1e5_m_per_s": 5.71, "resistivity_times_mean_free_path_1e-16_ohm_m2": 9.38}, "structure": {"cell": {"a": 6.352}, "sites": [["Sc", "4a", 0, 0, 0], ["Mg", "4b", 0.5, 0.5, 0.5], ["Ni", "4c", 0.25, 0.25, 0.25], ["Zn", "4d", 0.75, 0.75, 0.75]], "relaxed_in": "r²SCAN", "starting_structure": "a calculated one from the Open Quantum Materials Database"}, "ground_state": {"method": "r²SCAN", "program": "dft", "energy_above_hull_meV_per_atom": 78, "magnetic_order": "none"}, "notes_on_the_results": {"notes": ["On their own k-mesh, these sums have 0.58 states per eV and atom at the Fermi level."]}, "run_times": {"this_property": ["r²SCAN single point with band energies, 3 runs (4 atoms, 9×9×9 k-mesh): from 8 s (bands at 56 k-points) to 16 s (bands at 320 k-points) on 4 vCPUs (AMD EPYC), summing to 34 s.", "BoltzTraP2, band interpolation and Boltzmann transport, 2 runs (4 atoms, 4 bands): 9 s (56 irreducible k-points) and 9 s (120 irreducible k-points) on 4 vCPUs (AMD EPYC).", "Together these used 3.5 vCPU-minutes."]}}